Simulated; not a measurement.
{"formula": "CaY", "space_group": "P-3m1", "property": "orbital make-up of the electronic states", "method": {"name": "r²SCAN, with Löwdin's projections of the states", "program": "our DFT code", "known_error": "In our tests on 61 crystals, our DFT code and VASP agreed within 0.05 eV on a centre and 1 point on a share nine times in ten, but another choice of orbitals often changes a share by 10 to 60% of itself, and typically moves a centre by 0.1 eV, or by 0.3 for an early metal's d and 0.7 for a metal's p."}, "notes": ["Our DFT code projects the states on free atoms' orbitals, made orthogonal by Löwdin's method, and our own script averages over energy, so counts and shares are approximate.", "A shell's centre is the mean energy of the middle 80% of its filled states, over all its element's atoms, and its marks are the means around their 10% and 90% points. Its count includes its share of the bonds, so a formally empty shell has one too.", "Energies are from the Fermi level, and states are counted down to −17 eV. A shell may have gaps between its marks, so its centre is a mean and needn't be a level. Weight in a distant band can pull a mark far out, and the centre too.", "Densities of states are of both spins, and are converged to about 5%, except beside narrow peaks and in dips. Those at the Fermi level are averaged over about 0.1 eV, so beside a steep edge they take in its tail.", "The rest of the states lies in shells that aren't named, such as most elements' outer s, or in no orbital, as between the atoms. Most metals' empty p shells aren't projected on, so their neighbours' counts and shares take in part of that weight.", "The empty d shell of Ca is projected on for the shares, and not for the counts.", "The d shells of Ca and Y are wide enough to take in part of the neighbours' states, so their weight in the filled states and at the Fermi level can be too high.", "The remaining notes are on the crystal's structure and ground state.", "r²SCAN can give a metal moments that are too large, or that the real one lacks, and can choose the wrong order."], "structure": {"cell": {"a": 3.739, "c": 12.321}, "sites": [["Ca", "2d", "1/3", "2/3", 0.1352], ["Y", "2d", "1/3", "2/3", 0.6146]], "relaxed_in": "r²SCAN", "starting_structure": "a calculated one from the Alexandria database"}, "values": {"filled_shells": {"Y 4d": {"electrons_per_atom": 2.1, "centre_eV": -0.88, "lower_mark_eV": -1.9, "upper_mark_eV": -0.2}}, "states_at_the_fermi_level_per_eV_per_atom": 0.75, "mean_states_per_eV_per_atom_in_ranges_from_the_fermi_level": {"−1.5 to 0 eV": 1.02, "−0.3 to 0 eV": 1.1, "0 to 0.3 eV": 0.79, "0 to 1.5 eV": 1.31}, "shares_at_the_fermi_level_percent": {"Y 4d": 54, "Ca 3d": 34, "the rest": 12}, "states_at_the_fermi_level_per_eV_per_atom_of_its_element": {"Ca 3d": 0.51, "Y 4d": 0.81}}, "ground_state": {"method": "r²SCAN", "program": "our DFT code", "energy_above_hull_meV_per_atom": 43, "magnetic_order": "ferromagnetic"}, "notes_on_the_results": {"notes": ["Within 1.5 eV of the Fermi level the density of states, per eV and atom and averaged over about 0.1 eV, is highest (1.99) at +0.90 eV. Within 1.5 eV of the Fermi level it is lowest (0.71) at +0.05 eV."]}, "run_times": {"this_property": ["Our DFT code, r²SCAN single point with density of states, 4 runs (4 atoms, 363 k-points, 2,400-point k-mesh for the density of states, spin-polarised): 16 to 71 s each on 16 vCPUs, summing to 2.9 min.", "Of these, the runs added for the analysis of the shells (methods run: r²SCAN) used 24 vCPU-minutes.", "Of these, the runs added for the analysis of the Fermi level (methods run: r²SCAN) used 23 vCPU-minutes.", "A calculation may also rest on runs that weren't added for it."]}}